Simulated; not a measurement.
{"formula": "K2CrO4", "space_group": "Pnma", "property": "relaxed structure and ground state", "method": {"name": "BLYP", "program": "dft", "in_general": "The crystal is relaxed with density functional theory in a plane-wave PAW code, using BLYP, a GGA functional, with spin. DFT starts from a learned potential's guess (PET-MAD or PET-OMat) where that lies near the starting structure, and from the starting structure too where the guess goes far. A few collinear magnetic orders are tried wherever a moment survives, and the relaxation keeps the starting symmetry unless such an order lowers it. All this is at 0 K, for perfectly ordered crystals, without zero-point energy, spin–orbit coupling, a Hubbard U or long-range dispersion forces."}, "structure": {"cell": {"a": 7.99, "b": 6.313, "c": 10.496}, "sites": [["K", "4c", -0.0093, 0.25, 0.2188], ["K", "4c", 0.305, 0.25, 0.9312], ["Cr", "4c", 0.2742, 0.25, 0.5966], ["O", "4c", 0.1406, 0.25, 0.474], ["O", "4c", 0.4683, 0.25, 0.5423], ["O", "8d", 0.2438, 0.0343, 0.686]], "relaxed_in": "BLYP", "starting_structure": "a measured one from the Crystallography Open Database", "before_relaxation": {"space_group": "Pnma", "cell": {"a": 7.663, "b": 5.922, "c": 10.388}, "sites": [["K", "4c", 0.0111, 0.25, 0.1998], ["K", "4c", 0.3346, 0.25, 0.9145], ["Cr", "4c", 0.271, 0.25, 0.5794], ["O", "4c", 0.1976, 0.25, 0.43], ["O", "4c", 0.4845, 0.25, 0.58], ["O", "8d", 0.1978, 0.0233, 0.6529]]}}, "values": {"volume_Å3_per_atom": 18.91, "density_g_per_cm3": 2.44, "formation_energy_eV_per_atom": -2.18, "band_gap_eV": 2.85, "least_direct_gap_eV": 2.88, "magnetic_order": "none"}, "measured": ["The calculation began from the structure of COD 9007570 (McGinnety, Acta Crystallographica B, 1972, doi:10.1107/S0567740872007022)."], "notes_on_the_results": {"notes": ["Relaxed K₂CrO₄: space group Pnma, 28 atoms in the primitive cell, 18.91 Å³ per atom, 2.44 g/cm³", "Neighbours: K1 has 7 O (6 at 2.75 to 2.93 and 1 at 3.45 Å) [2 more O at 3.67 Å]. K2 has 8 O at 2.70 to 3.24 Å. Cr has 4 O (1 at 1.65 and 3 at 1.67 Å) [CrO₄ tetrahedron]. O1 has 1 Cr at 1.67 Å and 5 K at 2.86 to 3.45 Å. O2 has 1 Cr at 1.65 Å and 2 K at 2.70 and 2.75 Å. O3 has 1 Cr at 1.67 Å and 4 K at 2.78 to 3.24 Å. The shortest K–Cr distance is 3.52 Å and K–K 3.93 Å.", "DFT ends in this structure from a learned potential's guess, which lay near the starting structure.", "Formation energy: −2.180 eV per atom, from bcc K (space group Im-3m), antiferromagnetic bcc Cr (space group Im-3m) and O₂ molecules.", "Magnetism: no moments survive from a start with parallel spins.", "Band gap (BLYP): 2.85 eV, indirect, from Γ to a point near k = (0, 0.25, 0). At their nearest, the two edges' k-points lie 0.25 Å⁻¹ apart. The least direct gap is 2.88 eV, at a point near k = (0, 0.08, 0). Here k is in the reciprocal axes of the conventional cell."]}, "run_times": {"this_calculation": ["The learned potential PET-OMat, first guess at the structure, which DFT may not use (28 atoms): 11 s on 4 vCPUs (AMD EPYC).", "BLYP single point, 2 runs (28 atoms): 12 s (72 k-points) and 46 s (24 k-points, spin-polarised) on 4 vCPUs (Intel Xeon).", "BLYP relaxation (28 atoms, 24 k-points, 24 steps): 3.7 min on 4 vCPUs (Intel Xeon).", "BLYP single point with band energies (28 atoms, 24 k-points, bands at 43 k-points): 16 s on 16 vCPUs (AMD EPYC).", "BLYP single point with band energies, 2 runs (28 atoms, 24 k-points): 17 s (bands at 11 k-points) and 22 s (bands at 7 k-points) on 4 vCPUs (Intel Xeon).", "Together these used 26 vCPU-minutes."]}}